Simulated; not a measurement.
{"formula": "Ac2SnBr8", "space_group": "C2/m", "property": "electric field gradients and quadrupole couplings", "method": {"name": "r²SCAN+rVV10", "program": "dft", "known_error": "In our tests on 74 crystals, 83 quadrupole couplings of various elements lay typically 10% from the measured ones, and within 25% four times in five, though small ones can be far off."}, "notes": ["The gradients are for atoms at rest. Vzz is the tensor's principal value of largest size. A coupling is the size of eQVzz/h, for the isotope's tabulated quadrupole moment Q (Stone, IAEA, INDC(NDS)-0833, 2021). A site's number counts its element's sites in the structure's order.", "Spin–orbit coupling is left out, which can move the gradients at and beside Sn. In our tests it moved some heavy elements' by next to nothing, and Bi's in Bi₂Se₃ by over half.", "We haven't compared a gradient at Ac with measurement, so the known error doesn't cover it.", "The remaining notes are on the crystal's structure and ground state.", "The gap of a halide in r²SCAN+rVV10 is typically 25 to 35% too narrow, by our tests."], "caution": "Some of these results are doubtful; see the notes after them.", "values": {"sites": {"Ac": {"Vzz_1e21_V_per_m2": -14.3, "asymmetry": 0.72}, "Sn": {"Vzz_1e21_V_per_m2": 5.55, "asymmetry": 0.39}, "Br1": {"Vzz_1e21_V_per_m2": -11.8, "asymmetry": 0.02, "Vzz_axis": "at 89° to its shortest bond (to Ac)", "isotope": "79Br", "quadrupole_coupling_size_MHz": 88.1, "highest_NQR_line_MHz": 44.0}, "Br2": {"Vzz_1e21_V_per_m2": -4.71, "asymmetry": 0.97, "isotope": "79Br", "quadrupole_coupling_size_MHz": 35.2, "highest_NQR_line_MHz": 20.2}, "Br3": {"Vzz_1e21_V_per_m2": -4.74, "asymmetry": 0.36, "Vzz_axis": "at 68° to its shortest bond (to Ac)", "isotope": "79Br", "quadrupole_coupling_size_MHz": 35.4, "highest_NQR_line_MHz": 18.1}, "Br4": {"Vzz_1e21_V_per_m2": -7.98, "asymmetry": 0.11, "Vzz_axis": "at 70° to its shortest bond (to Sn)", "isotope": "79Br", "quadrupole_coupling_size_MHz": 59.6, "highest_NQR_line_MHz": 29.9}}}, "structure": {"cell": {"a": 21.587, "b": 4.45, "c": 7.764, "beta": 89.84}, "sites": [["Ac", "4i", 0.3396, 0, 0.6761], ["Sn", "2a", 0, 0, 0], ["Br", "4i", 0.105, 0, 0.5412], ["Br", "4i", 0.139, 0, 0.0309], ["Br", "4i", 0.2667, 0, 0.3105], ["Br", "4i", 0.4847, 0, 0.7496]], "relaxed_in": "r²SCAN+rVV10", "starting_structure": "a calculated one from the Alexandria database"}, "ground_state": {"method": "r²SCAN+rVV10", "program": "dft", "energy_above_hull_meV_per_atom": 60, "magnetic_order": "none"}, "notes_on_the_results": {"notes": ["By Löwdin's projections, Br1's p orbital along the axis of Vzz holds 1.84 electrons, and the two across it 1.74 each on average; Br3's p orbital along the axis of Vzz holds 1.81 electrons, and the two across it 1.75 each on average; Br4's p orbital along the axis of Vzz holds 1.84 electrons, and the two across it 1.74 each on average. These counts move charge from anions to cations, so they compare only between sites with like neighbours, and to about 0.03 electron. In our tests an imbalance of under 0.2 electron followed the gradient poorly.", "Where the asymmetry is near 1, Vzz's sign and axis say little."]}, "run_times": {"this_property": ["r²SCAN+rVV10 single point with electric field gradients (11 atoms, 135 k-points): 20 s on 16 vCPUs (Intel Xeon).", "r²SCAN+rVV10 single point (11 atoms, 135 k-points): 22 s on 16 vCPUs (Intel Xeon).", "Together these used 11 vCPU-minutes."]}}